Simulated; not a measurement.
{"formula": "Ra2LaCu2CoO7", "space_group": "Pmmm", "property": "refractive index and optical absorption", "method": {"name": "r²SCAN+U by independent particles, moved to HSE06's gap, without excitons, local fields, phonons or spin–orbit coupling", "program": "dft", "known_error": "We have no test on magnets, and in our tests on 54 other crystals with direct gaps over 1.2 eV, it missed the refractive index measured below the gap by 3% on average."}, "notes": ["HSE06 can hold up moments and open a false gap in a compound that is really a metal, as many with one d electron or a mixed valence are.", "The onsets share the error of HSE06's gap. In our tests on 44 magnetic insulators of 3d metals, HSE06 missed the measured gap, mostly an edge of absorption, by 0.7 eV on average, and was usually too wide.", "The remaining notes are on the crystal's structure and ground state.", "One compound that might be among its lowest competing phases, Ra₈Co₇O₂₁ (structure by analogy, space group Fdd2, with 72 atoms in its primitive cell), went uncalculated, so the energy above the hull may be too low.", "Nearly all the compounds of Ra from which the hull is built are copies of like elements' compounds, so a missing competing phase is likelier than usual.", "r²SCAN binds monovalent Cu in oxides too weakly against divalent Cu and the metal, by about 0.1 eV for each Cu atom in our test against measurement. So it makes Cu₂O unstable against CuO and Cu, though the real one is stable.", "r²SCAN+U can choose the wrong magnetic order, or give one to a crystal that really has none."], "caution": "Some of these results are doubtful; see the notes after them.", "structure": {"cell": {"a": 3.953, "b": 3.928, "c": 12.123}, "sites": [["Ra", "2q", 0, 0, 0.3172], ["La", "1a", 0, 0, 0], ["Cu", "2t", 0.5, 0.5, 0.144], ["Co", "1h", 0.5, 0.5, 0.5], ["O", "1d", 0.5, 0, 0.5], ["O", "2r", 0, 0.5, 0.1306], ["O", "2s", 0.5, 0, 0.1287], ["O", "2t", 0.5, 0.5, 0.352]], "relaxed_in": "r²SCAN+U (U = 2.3 eV on Co)", "starting_structure": "a guess, made by putting other elements into another crystal's structure, with its cell estimated from like compounds, by learned potentials and a fit to DFT's volumes"}, "values": {"refractive_index_at_long_wavelengths": 2.51, "electronic_permittivity": 6.31, "refractive_index_at_589_nm": 3.26, "refractive_index_at_589_nm_by_polarisation": {"along a": 3.28, "along b": 3.7, "along c": 2.73}, "birefringence_at_long_wavelengths": 0.388, "birefringence_at_589_nm": 0.972, "abbe_number": null, "onset_of_direct_absorption_at_1_per_μm_eV": 2.18, "onset_above_band_gap_eV": 0.56, "onset_of_direct_absorption_at_10_per_μm_eV": 2.36, "direct_absorption_at_589_nm_per_μm": 0.25, "efficiency_of_an_ideal_solar_cell_0.5_μm_thick_by_direct_absorption_percent": 14.8}, "ground_state": {"method": "r²SCAN+U", "program": "dft", "energy_above_hull_meV_per_atom": 25, "magnetic_order": "antiferromagnetic"}, "notes_on_the_results": {"notes": ["Every transition is moved up by 1.19 eV, which makes the least direct gap 1.63 eV, as in HSE06. That is also its band gap, to within 0.02 eV.", "The transition across r²SCAN+U's least direct gap is forbidden or nearly so: its Kane energy 2|p|²/m is under 0.01 eV. No transition at that point up to 3.0 eV higher has a mean Kane energy of 1 eV.", "Direct absorption that is under 1 per μm, but can still matter in a thick piece, begins at the least direct gap of 1.63 eV.", "The polarisations' onsets lie close together: their spread, from where one reaches 1 per μm to where all do, is 0.07 eV.", "Up to 9 eV, the mean ε₂, smoothed by 0.1 eV, has peaks of 13 at 2.5 eV and 3.3 at 5.3 eV.", "Light of 589 nm lies above the direct gap, so the index there is the real part of a complex one, which we haven't tested and which can change fast with the wavelength. The mean index doesn't rise from 656 nm to 486, where it is 2.96 and 2.74, so it has no Abbe number.", "Sunlight (AM1.5G) offers 24.8 mA/cm² above the band gap of 1.62 eV, of which a film 500 nm thick on a mirror, with no reflection at its front, absorbs 12.3. With only the radiative loss of a perfect absorber with that gap, a film's efficiency would be 14.8%. That is as uncertain as the absorption near the edge.", "The shift exceeds the gap that it corrects, so the strength of the absorption near the edge is uncertain. Where that absorption is strong, the index is uncertain too, even at long wavelengths. In a magnet one shift for all transitions is crude, and those within an ion's own shell, which colour many such crystals, are missing. Its magnetic order, with its orbitals, has less symmetry than the given structure, and so adds to any difference between polarisations. Domains, or warmth, would average that part out. r²SCAN+U misplaces the f levels of La, so the transitions from or to them are unreliable.", "The remaining notes are on the crystal's structure and ground state.", "The crystal has moments on Cu, which has no U, and in our tests on such compounds the gap in r²SCAN+U was typically a third of HSE06's."]}, "run_times": {"this_property": ["HSE06 single point with band energies (26 atoms, 9 k-points, bands at 4 k-points, spin-polarised): 54 s on 32 vCPUs (Intel Xeon).", "r²SCAN+U single point with independent-particle optics, 2 runs (26 atoms, 100 k-points, spin-polarised): 97 s (1 k-point for the optics, 85 empty bands) and 2.3 h (134 empty bands, k·p interpolation between the k-points) on 16 vCPUs (Intel Xeon).", "Together these used 37 vCPU-hours."]}}